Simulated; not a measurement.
{"formula": "Ru3AlSi2", "space_group": "P4/mmm", "property": "orbital make-up of the electronic states", "method": {"name": "r²SCAN, with Löwdin's projections of the states", "program": "our DFT code", "known_error": "In our tests on 61 crystals, our DFT code and VASP agreed within 0.05 eV on a centre and 1 point on a share nine times in ten, but another choice of orbitals often changes a share by 10 to 60% of itself, and typically moves a centre by 0.1 eV, or by 0.3 for an early metal's d and 0.7 for a metal's p."}, "notes": ["Our DFT code projects the states on free atoms' orbitals, made orthogonal by Löwdin's method, and our own script averages over energy, so counts and shares are approximate.", "A shell's centre is the mean energy of the middle 80% of its filled states, over all its element's atoms, and its marks are the means around their 10% and 90% points. Its count includes its share of the bonds, so a formally empty shell has one too.", "Energies are from the Fermi level, and states are counted down to −12 eV, or −17 for Al 3p and Si 3p. A shell may have gaps between its marks, so its centre is a mean and needn't be a level. Weight in a distant band can pull a mark far out, and the centre too.", "Densities of states are of both spins, and are converged to about 5%, except beside narrow peaks and in dips. Those at the Fermi level are averaged over about 0.1 eV, so beside a steep edge they take in its tail.", "The rest of the states lies in shells that aren't named, such as most elements' outer s, or in no orbital, as between the atoms. Most metals' empty p shells aren't projected on, so their neighbours' counts and shares take in part of that weight."], "structure": {"cell": {"a": 2.925, "c": 8.829}, "sites": [["Ru", "1a", 0, 0, 0], ["Ru", "2g", 0, 0, 0.323], ["Al", "1d", 0.5, 0.5, 0.5], ["Si", "2h", 0.5, 0.5, 0.1697]], "relaxed_in": "r²SCAN", "starting_structure": "a calculated one from the Open Quantum Materials Database"}, "values": {"filled_shells": {"Ru 4d": {"electrons_per_atom": 7.6, "centre_eV": -2.78, "lower_mark_eV": -6.2, "upper_mark_eV": -0.8}, "Al 3p": {"electrons_per_atom": 2.0, "centre_eV": -4.22, "lower_mark_eV": -8.2, "upper_mark_eV": -1.2}, "Si 3p": {"electrons_per_atom": 2.5, "centre_eV": -4.91, "lower_mark_eV": -8.4, "upper_mark_eV": -1.6}}, "states_at_the_fermi_level_per_eV_per_atom": 0.23, "mean_states_per_eV_per_atom_in_ranges_from_the_fermi_level": {"−1.5 to 0 eV": 0.79, "−0.3 to 0 eV": 0.41, "0 to 0.3 eV": 0.16, "0 to 1.5 eV": 0.14}, "shares_at_the_fermi_level_percent": {"Ru 4d": 66, "Si 3p": 12, "Al 3p": 7, "the rest": 15}, "states_at_the_fermi_level_per_eV_per_atom_of_its_element": {"Ru 4d": 0.3, "Al 3p": 0.097, "Si 3p": 0.083}}, "ground_state": {"method": "r²SCAN", "program": "our DFT code", "energy_above_hull_meV_per_atom": 2, "magnetic_order": "none"}, "notes_on_the_results": {"notes": ["Within 1.5 eV of the Fermi level the density of states, per eV and atom and averaged over about 0.1 eV, is highest (1.24) at the lower end of that range. Within 1.5 eV of the Fermi level it is lowest (0.091) at +1.20 eV."]}, "run_times": {"this_property": ["Our DFT code, r²SCAN single point with density of states (6 atoms, 576 k-points, 3,872-point k-mesh for the density of states): 25 s on 4 vCPUs (AMD EPYC)."]}}